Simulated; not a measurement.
{"formula": "Y4Te3S4", "space_group": "C2/m", "property": "electronic permittivity and Born charges", "method": {"name": "HSE06 perturbation theory, with the ions held, on the structure from r²SCAN+rVV10", "program": "dft", "known_error": "In our tests of HSE06 on 19 crystals without moments, the electronic permittivity was typically 2% from the measured one, and at worst 35% too low."}, "notes": ["The indices and the reflectance, at normal incidence, hold well below the gap and above the vibrations, and the polarisability is by Clausius and Mossotti's relation. A single permittivity is a mean over directions, and the single index and the reflectance follow from the mean electronic permittivity. The principal indices are listed lowest first, and the birefringence is their spread.", "Tensors have x along a and y in the plane of a and b, and a Born tensor is that of the atom at its site's listed position, with a row for each direction of the field. An element's sites are numbered in the structure's order.", "The structure's stability wasn't tested in HSE06.", "The values leave out spin–orbit coupling.", "The remaining notes are on the crystal's structure and ground state.", "The gap in r²SCAN+rVV10 is typically 20 to 30% too narrow, by our tests."], "caution": "Some of these results are doubtful; see the notes after them.", "structure": {"cell": {"a": 6.714, "b": 13.805, "c": 6.7, "beta": 103.14}, "sites": [["Y", "8j", 0.2397, 0.3392, 0.7442], ["Te", "2a", 0, 0, 0], ["Te", "4i", 0.3674, 0, 0.6345], ["S", "4g", 0, 0.2826, 0], ["S", "4h", 0, 0.2115, 0.5]], "relaxed_in": "r²SCAN+rVV10", "starting_structure": "a calculated one, made by putting other elements into a structure from the Materials Project or the Crystallography Open Database and relaxing it with the learned potential PET-OMat"}, "values": {"electronic_permittivity": 7.18, "refractive_index": 2.68, "principal_refractive_indices": [2.546, 2.628, 2.858], "birefringence": 0.312, "reflectance_below_the_gap": 0.208, "electronic_polarisability_Å3_per_formula_unit": 48.6, "electronic_permittivity_tensor": [[7.68, 0, -0.61], [0, 6.48, 0], [-0.61, 0, 7.39]], "born_charges_e": [{"site": "Y", "mean": 3.8, "tensor": [[3.73, -0.11, 0.42], [-0.16, 3.75, -0.2], [0.43, -0.19, 3.93]]}, {"site": "Te1", "mean": -2.83, "tensor": [[-2.88, 0, -0.4], [0, -2.64, 0], [-0.38, 0, -2.97]]}, {"site": "Te2", "mean": -0.92, "tensor": [[-0.24, 0, -1.22], [0, -1.67, 0], [-1.21, 0, -0.85]]}, {"site": "S1", "mean": -2.65, "tensor": [[-2.8, 0, 0.28], [0, -2.23, 0], [0.3, 0, -2.91]]}, {"site": "S2", "mean": -2.63, "tensor": [[-2.98, 0, 0.29], [0, -2.28, 0], [0.24, 0, -2.63]]}]}, "ground_state": {"method": "r²SCAN+rVV10", "program": "dft", "energy_above_hull_meV_per_atom": 0, "magnetic_order": "none"}, "notes_on_the_results": {"notes": ["Those differ slightly, which adds to the error of any difference between the runs, and can by itself fail a check.", "The field's first k-mesh was too coarse, so HSE06's response is from a finer one."]}, "run_times": {"this_property": ["HSE06 single point (11 atoms, 20 k-points): 12 s on 16 vCPUs (AMD EPYC).", "HSE06 DFPT permittivity and Born charges with their ground state (11 atoms, 20 k-points): 16 min on 16 vCPUs (AMD EPYC).", "r²SCAN DFPT permittivity and Born charges with their ground state (11 atoms, 20 k-points): 46 s on 16 vCPUs (AMD EPYC).", "r²SCAN DFPT permittivity and Born charges with their ground state (11 atoms, 60 k-points, 480-point k-mesh for the density and further k-points of its own for the field's response): 2.6 min on 16 vCPUs (AMD EPYC).", "HSE06 DFPT permittivity and Born charges with their ground state (11 atoms, 60 k-points, further k-points of its own for the field's response): 3.1 min on 32 vCPUs (AMD EPYC).", "Together these used 6.9 vCPU-hours."]}}